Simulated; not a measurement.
{"formula": "YSc2AlS6", "space_group": "R3", "property": "orbital make-up of the electronic states", "method": {"name": "r²SCAN, with Löwdin's projections of the states", "program": "our DFT code", "known_error": "In our tests on 61 crystals, our DFT code and VASP agreed within 0.05 eV on a centre and 1 point on a share nine times in ten, but another choice of orbitals often changes a share by 10 to 60% of itself, and typically moves a centre by 0.1 eV, or by 0.3 for an early metal's d and 0.7 for a metal's p."}, "notes": ["Our DFT code projects the states on free atoms' orbitals, made orthogonal by Löwdin's method, and our own script averages over energy, so counts and shares are approximate.", "A shell's centre is the mean energy of the middle 80% of its filled states, over all its element's atoms, and its marks are the means around their 10% and 90% points. Its count includes its share of the bonds, so a formally empty shell has one too.", "Energies are from the valence-band top, and states are counted down to −17 eV. A shell may have gaps between its marks, so its centre is a mean and needn't be a level. Weight in a distant band can pull a mark far out, and the centre too.", "The shares of the highest filled and the lowest empty state are means over any states that are degenerate with them. Those within 0.3 eV can differ, since a flatter band nearby can outweigh that state.", "The rest of the states lies in shells that aren't named, such as most elements' outer s, or in no orbital, as between the atoms. Most metals' empty p shells aren't projected on, so their neighbours' counts and shares take in part of that weight.", "The d shells of Y and Sc are wide enough to take in part of the neighbours' states, so their weight in the filled states can be too high.", "The remaining notes are on the crystal's structure and ground state.", "The gap in r²SCAN is typically 20 to 30% too narrow, by our tests."], "values": {"filled_shells": {"Y 4d": {"electrons_per_atom": 1.7, "centre_eV": null, "lower_mark_eV": null, "upper_mark_eV": -1.0}, "Sc 3d": {"electrons_per_atom": 1.5, "centre_eV": null, "lower_mark_eV": null, "upper_mark_eV": -0.8}, "Al 3p": {"electrons_per_atom": 1.7, "centre_eV": null, "lower_mark_eV": null, "upper_mark_eV": -2.1}, "S 3p": {"electrons_per_atom": 4.8, "centre_eV": -2.02, "lower_mark_eV": -4.0, "upper_mark_eV": -0.5}}, "shares_within_0.3_eV_of_the_valence_band_top_percent": {"S 3p": 91, "Sc 3d": 4, "Y 4d": 1, "Al 3p": 1, "the rest": 3}, "shares_within_0.3_eV_of_the_conduction_band_bottom_percent": {"Sc 3d": 59, "Y 4d": 18, "S 3p": 7, "Al 3p": 1, "the rest": 15}, "shares_of_the_highest_filled_state_percent": {"S 3p": 92, "Sc 3d": 4, "Al 3p": 1, "the rest": 3}, "shares_of_the_lowest_empty_state_percent": {"Sc 3d": 51, "Y 4d": 25, "S 3p": 7, "Al 3p": 1, "the rest": 16}}, "structure": {"cell": {"a": 6.472, "c": 17.521}, "sites": [["Y", "3a", 0, 0, 0], ["Sc", "3a", 0, 0, 0.1977], ["Sc", "3a", 0, 0, 0.7024], ["Al", "3a", 0, 0, 0.5072], ["S", "9b", 0.0039, 0.3521, 0.7724], ["S", "9b", 0.0508, 0.6833, 0.2653]], "relaxed_in": "r²SCAN", "starting_structure": "a calculated one from the Alexandria database"}, "ground_state": {"method": "r²SCAN", "program": "our DFT code", "energy_above_hull_meV_per_atom": 88, "magnetic_order": "none"}, "notes_on_the_results": {"notes": ["Part of Y 4d lies far down, among the s bands, which pull its lower mark down to −11.8 eV, and can pull its centre too, which comes out at −3.40 eV, so neither is given as a value.", "Part of Sc 3d lies far down, among the s bands, which pull its lower mark down to −9.0 eV, and can pull its centre too, which comes out at −2.57 eV, so neither is given as a value.", "Part of Al 3p lies far down, among the s bands, which pull its lower mark down to −12.1 eV, and can pull its centre too, which comes out at −6.78 eV, so neither is given as a value."]}, "run_times": {"this_property": ["Our DFT code, r²SCAN single point with density of states (10 atoms, 5×5×5 k-mesh, 11×11×11 k-mesh for the density of states): 23 s on 16 vCPUs (AMD EPYC)."]}}